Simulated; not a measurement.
{"formula": "Zr3Co", "space_group": "Cmcm", "property": "a calculation that gave no result", "of": {"calculation": "the vibrations' shifts with pressure"}, "method": {"name": "the vibrations' shifts with pressure, for the crystal as relaxed in r²SCAN", "program": "dft"}, "notes": ["The remaining notes are on the crystal's structure and ground state.", "r²SCAN puts the magnetic metals Cr, Fe and Co too low in energy beside many of their compounds, so one that has been made can seem unstable, most of all where that element is among its competing phases.", "r²SCAN can give a metal moments that are too large, or that the real one lacks, and can choose the wrong order."], "caution": "The crystal's structure or ground state is in some doubt; see the notes after the results.", "structure": {"cell": {"a": 3.201, "b": 10.823, "c": 9.206}, "sites": [["Zr", "4c", 0, 0.083, 0.25], ["Zr", "8f", 0, 0.3666, 0.0557], ["Co", "4c", 0, 0.7746, 0.25]], "relaxed_in": "r²SCAN", "starting_structure": "a measured one from the Crystallography Open Database"}, "ground_state": {"method": "r²SCAN", "program": "dft", "energy_above_hull_meV_per_atom": 24, "magnetic_order": "antiferromagnetic"}, "notes_on_the_results": {"notes": ["The force constants of the relaxed, squeezed and stretched cells couldn't all be had. The electrons settled in another magnetic state.", "The remaining notes are on the crystal's structure and ground state.", "Learned potentials relaxed some other structures of this formula and put them higher, and DFT didn't calculate them, so one may still be lower."]}, "run_times": {"this_calculation": ["r²SCAN relaxation in a fixed cell, 8 runs (16 atoms, 288 k-points, spin-polarised): from 33 s (2 steps) to 83 s (4 steps) on 16 vCPUs (AMD EPYC), summing to 7.7 min.", "r²SCAN finite-difference Γ-point phonons with their ground state (16 atoms, 288 k-points, spin-polarised): 50 min on 16 vCPUs (AMD EPYC).", "Together these used 15 vCPU-hours."]}}